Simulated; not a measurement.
{"formula": "SrGa2Ge2O8", "space_group": "P2_1/c", "property": "point defect", "of": {"defect": "O vacancy", "site": ["O", "4e", 0.0166, 0.0789, 0.3089]}, "method": {"name": "HSE06 supercell at one k-point, with the atoms held where r²SCAN left them after a search in PBEsol, and corrected for its size", "program": "VASP 6.6.1, with our DFT code for the band gap and the permittivities, and pydefect 0.10.1 for the correction", "known_error": "Seven anion vacancies' levels were 0.5 eV from measured ones on average."}, "notes": ["Only the nearest neighbours are listed, so longer bonds may be left out.", "The remaining notes are on the crystal's structure and ground state.", "The gap in r²SCAN is typically 20 to 30% too narrow, by our tests."], "caution": "Some of these results are doubtful; see the notes after them.", "values": {"host_band_gap_eV": 5.15, "stable_charges": [2, 0], "further_charges_may_be_stable": true, "transition_levels": [{"charges": "+2/0", "above_valence_band_eV": 2.37, "below_conduction_band_eV": 2.78}]}, "structure": {"cell": {"a": 8.592, "b": 9.694, "c": 9.214, "beta": 90.51}, "sites": [["Sr", "4e", 0.2499, 0.0869, 0.1152], ["Ga", "4e", 0.069, 0.6934, 0.0532], ["Ga", "4e", 0.4329, 0.0762, 0.7348], ["Ge", "4e", 0.0618, 0.0799, 0.7428], ["Ge", "4e", 0.4411, 0.6986, 0.0575], ["O", "4e", 0.0166, 0.0789, 0.3089], ["O", "4e", 0.0666, 0.6271, 0.6183], ["O", "4e", 0.0697, 0.1976, 0.6001], ["O", "4e", 0.2448, 0.075, 0.8292], ["O", "4e", 0.2614, 0.6348, 0.0022], ["O", "4e", 0.4243, 0.1981, 0.5843], ["O", "4e", 0.433, 0.6296, 0.6174], ["O", "4e", 0.4809, 0.0917, 0.3055]], "relaxed_in": "r²SCAN", "starting_structure": "a measured one from the Crystallography Open Database"}, "ground_state": {"method": "r²SCAN", "program": "our DFT code", "energy_above_hull_meV_per_atom": 0, "magnetic_order": "none"}, "notes_on_the_results": {"notes": ["Charges from +2 to 0 were calculated, in a supercell of 104 atoms whose images lie 12.5 Å apart. There, at one mean-value k-point, away from Γ, VASP relaxed ten defect structures with PBEsol, and then, with r²SCAN, the best at each charge that the defect held. A relaxation stops, often at its first step in the second functional, once it is predicted to gain under 4 meV more in the first or 8 meV in the second, and that gain is counted. One that runs out of steps may have up to 50 meV left. The size correction (after Kumagai and Oba) uses a static permittivity of 7.0 to 7.6 by axis. Of three sites it is on the one that is lowest at a charge of +2, by 1.18 and 1.39 eV in PBEsol. Its other charges were started only there, and on another site its levels may differ. Of the eight sites that O has, only three were calculated.", "VASP then ran HSE06 on three of the defect's structures and on the perfect cell, with the atoms held. Those are the states that were stable in r²SCAN or might become so, and the hybrid hasn't tested any other charge. The valence-band top is the perfect cell's highest level, moved by r²SCAN's step from its k-point to the true top, and the gap of 5.1 eV is HSE06's by our DFT code.", "As the Fermi level rises through the gap, the defect's charge goes from +2 to 0. (+2/0) lies 2.37 eV above the valence-band top and 2.78 eV below the conduction-band bottom. It takes more than one electron at once (negative U), and there the charge +1 lies 0.81 eV higher. No negative state was found to be stable in the gap.", "Counting from the valence-band top, the study from r²SCAN's energies, in the same gap, has (+2/0) at 2.31 eV.", "At a charge of +2, one Ga atom nearby moves 1.5 Å away from the site, and then has 4 O at 1.79 to 2.00 Å. At a charge of 0, its nearest Ge (at first 1.74 Å away) moves about 0.3 Å inwards, and its nearest Ga (at first 1.85 Å away) moves about 0.2 Å inwards.", "No run was made at a negative charge, since the search stops where PBEsol shows no level of the defect's own for more electrons, so such a state isn't ruled out.", "HSE06 often makes so wide a gap too narrow, by a few tenths of an eV or, in the widest, by over 2 eV, so levels may lie further from one edge or both than is given, and one just inside the true gap may be missed."]}, "run_times": {"this_property": ["Our DFT code, r²SCAN single point (52 atoms, 16 k-points): 18 s on 16 vCPUs (AMD EPYC).", "Our DFT code, HSE06 single point (52 atoms, 8 k-points): 2.4 min on 32 vCPUs (AMD EPYC).", "Our DFT code, r²SCAN single point with band energies (52 atoms, 36 k-points, bands at 4 k-points): 25 s on 16 vCPUs (AMD EPYC).", "Our DFT code, r²SCAN DFPT Γ-point phonons, permittivity and Born charges with their ground state (52 atoms, 16 k-points, further k-points of its own for the field's response): 5.2 min on 16 vCPUs (AMD EPYC).", "pydefect, finite-size charge corrections, 10 runs: 2 to 3 s each on 4 vCPUs (AMD EPYC), summing to 22 s.", "Its runs, timed or not, include those on the perfect crystal, and the semilocal search for the defect's structures."]}}